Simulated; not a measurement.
{"formula": "Ba4SbSe2", "space_group": "I4_1/amd", "property": "a calculation that gave no result", "of": {"calculation": "magnetocrystalline anisotropy", "settings": {"functional": "r2SCAN", "self-consistent": false}}, "method": {"name": "magnetocrystalline anisotropy, for the crystal as relaxed in r²SCAN+rVV10", "program": "dft"}, "caution": "The crystal's structure or ground state is in some doubt; see the notes after the results.", "structure": {"origin_choice": 2, "cell": {"a": 10.559, "c": 10.281}, "sites": [["Ba", "16h", 0, 0.0679, 0.1954], ["Sb", "4a", 0, 0.75, 0.125], ["Se", "8d", 0, 0, 0.5]], "relaxed_in": "r²SCAN+rVV10", "starting_structure": "a calculated one from the Alexandria database"}, "ground_state": {"method": "r²SCAN+rVV10", "program": "dft", "energy_above_hull_meV_per_atom": 101, "magnetic_order": "ferromagnetic"}, "notes_on_the_results": {"notes": ["The anisotropy is not settled, since the spins' response to spin–orbit coupling could not be solved.", "The remaining notes are on the crystal's structure and ground state.", "DFT often gives a metal weak moments that the real one lacks, so this one's may not be real."]}, "run_times": {"this_calculation": ["r²SCAN single point with force-theorem magnetic anisotropy, stopped by an error (14 atoms, 4×4×4 k-mesh, spin-polarised): 80 s on 16 vCPUs (Intel Xeon)."]}}